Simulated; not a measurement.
{"formula": "Sr2Bi2O7", "space_group": "Imma", "property": "refractive index and optical absorption", "method": {"name": "r²SCAN by independent particles, moved to HSE06's gap, without excitons, local fields, phonons or spin–orbit coupling", "program": "dft", "known_error": "In our tests on 54 crystals with direct gaps over 1.2 eV, it missed the refractive index measured below the gap by 3% on average, while Abbe numbers were about a quarter too high, and absorption near the edge was often only half the measured."}, "notes": ["If p, d or f levels of Bi form a band edge, spin–orbit coupling mixes them, which can brighten a weak or forbidden transition, though not one that parity forbids, and can shrink the spread between polarisations.", "The onsets share the error of HSE06's gap. In our tests on 150 semiconductors to which it gave 1 to 4 eV, HSE06 missed the measured gap by 0.3 eV on average, and was up to about 1 eV too narrow in ionic ones."], "caution": "Some of these results are doubtful; see the notes after them.", "structure": {"cell": {"a": 7.813, "b": 10.811, "c": 7.893}, "sites": [["Sr", "4a", 0, 0, 0], ["Sr", "4c", 0.25, 0.25, 0.25], ["Bi", "4b", 0, 0, 0.5], ["Bi", "4d", 0.25, 0.25, 0.75], ["O", "4e", 0, 0.25, 0.8527], ["O", "8h", 0, 0.0948, 0.2746], ["O", "16j", 0.2114, 0.1186, 0.5599]], "relaxed_in": "r²SCAN", "starting_structure": "a guess, made by putting other elements into another crystal's structure, and relaxing or resizing it with learned potentials"}, "values": {"refractive_index_at_long_wavelengths": 2.14, "electronic_permittivity": 4.58, "refractive_index_at_589_nm": 2.34, "refractive_index_at_589_nm_by_polarisation": {"along a": 2.36, "along b": 2.34, "along c": 2.34}, "birefringence_at_long_wavelengths": 0.018, "birefringence_at_589_nm": 0.022, "abbe_number": null, "onset_of_direct_absorption_at_1_per_μm_eV": 2.0, "onset_above_band_gap_eV": 0.34, "onset_of_direct_absorption_at_10_per_μm_eV": 3.09, "direct_absorption_at_589_nm_per_μm": 1.8, "efficiency_of_an_ideal_solar_cell_0.5_μm_thick_by_direct_absorption_percent": 18.0}, "ground_state": {"method": "r²SCAN", "program": "dft", "energy_above_hull_meV_per_atom": 0, "magnetic_order": "none"}, "notes_on_the_results": {"notes": ["Every transition is moved up by 0.76 eV, which makes the least direct gap 1.80 eV, as in HSE06. The band gap in HSE06 is 1.67 eV, and without phonons nothing is absorbed between the two.", "The transition across r²SCAN's least direct gap, at Γ, is forbidden or nearly so: its Kane energy 2|p|²/m is under 0.01 eV. The first transition at that point whose mean Kane energy is 1 eV or more lies 1.36 eV higher.", "Some polarisation reaches 1 per μm at 1.99 eV, and at 2.26 eV all of them do, a spread of 0.27 eV. By axis, it is first reached at 1.99 eV along a, 2.26 eV along b and 2.00 eV along c.", "Up to 9 eV, the mean ε₂, smoothed, has peaks of 3.0 at 4.4 eV, 3.4 at 6.5 eV and 3.5 at 7.2 eV.", "Light of 589 nm lies above the direct gap, so the index there is the real part of a complex one, which we haven't tested and which can change fast with the wavelength. The mean index rises by 0.0691 from 656 to 486 nm, for an Abbe number of 19.5, which doesn't count, since the crystal absorbs at or near those wavelengths.", "Sunlight (AM1.5G) offers 23.5 mA/cm² above the band gap of 1.67 eV, of which a film 500 nm thick on a mirror, with no reflection at its front, absorbs 14.4 by direct transitions. With only the radiative loss of a perfect absorber with that gap, a film's efficiency would be 18.0%.", "The remaining notes are on the crystal's structure and ground state.", "At its size, the gap in r²SCAN is typically 20 to 40% too narrow, by our tests, and can be under half the real one."]}, "run_times": {"this_property": ["HSE06 single point with band energies (22 atoms, 48 k-points, bands at 3 k-points): 16 min on 16 vCPUs (AMD EPYC).", "r²SCAN single point with independent-particle optics (22 atoms, 5×5×5 k-mesh, 90 empty bands): 9.4 min on 4 vCPUs (AMD EPYC).", "r²SCAN single point with independent-particle optics (22 atoms, 5×5×5 k-mesh, 1 k-point for the optics, 49 empty bands): 15 s on 16 vCPUs (AMD EPYC).", "Together these used 4.9 vCPU-hours."]}}